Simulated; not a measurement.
{"formula": "NiSnGe", "space_group": "F-43m", "property": "relaxed structure and formation energy", "method": {"name": "r²SCAN", "program": "dft", "known_error": "On alloys and other crystals with few anions or none in our tests, it missed measured formation enthalpies by 0.05 eV per atom and volumes by 1.5% on average. Its competing phases and elements may have used any of our builds. Put on one zero, their energies agreed within 0.13 meV per atom in nine of ten, but about one magnetic run in fifty ended in another state."}, "notes": ["A learned potential took the relaxation's first steps, and DFT finished it. No distortion of lower symmetry was looked for, except any that an order of spins or orbitals brings, so the crystal may be unstable against one.", "The values with spin–orbit coupling rest on a further run, with no atom moved. All the others leave it out.", "The hull is built from a list of measured and predicted phases of these elements, in the same method. Most of those were relaxed by a learned potential and then loosely by DFT, which in a few left the potential's cell as it was.", "In our tests the cohesive energies of 22 transition metals missed by 0.4 eV per atom on average, and a compound carries its elements' errors in proportion.", "The states at the Fermi level are averaged over about 0.1 eV.", "The formation energy is relative to ferromagnetic fcc Ni, grey Sn and diamond Ge.", "Our list of phases has no other structure of this formula, so none was compared.", "r²SCAN puts grey tin, the reference for Sn, about 0.1 eV per atom too far below white tin, the metal (against the real difference in Mehl et al., arXiv:2010.07168). So a metal's formation energy can be about 0.1 eV too high for each Sn atom, as our fit to measured intermetallics also finds, with a wide scatter. That changes its energy above the hull only where elemental Sn is a competing phase."], "values": {"formation_energy_eV_per_atom": -0.086, "energy_above_hull_meV_per_atom": 90, "cohesive_energy_eV_per_atom": 4.02, "band_gap_eV": 0.0, "states_at_fermi_level_per_eV_per_atom": 0.35, "unenhanced_sommerfeld_coefficient_mJ_per_K2_per_mol_of_atoms": 0.84, "density_g_per_cm3": 7.82, "volume_Å3_per_atom": 17.71, "magnetic_order": "none", "formation_energy_with_spin_orbit_eV_per_atom": -0.083, "band_gap_with_spin_orbit_eV": 0.0, "states_at_fermi_level_with_spin_orbit_per_eV_per_atom": 0.35, "dimensions_of_bonding": 3, "is_polar": false, "nearest_neighbours_Å": {"Ni–Ge": 2.58, "Ni–Sn": 2.58}, "neighbours": {"Ni": "4 Ge at 2.58 Å and 4 Sn at 2.58 Å", "Sn": "4 Ni at 2.58 Å and 6 Ge at 2.98 Å", "Ge": "4 Ni at 2.58 Å and 6 Sn at 2.98 Å"}, "lowest_mixture_of_other_formulas": [{"formula": "NiGe", "space_group": "Pnma", "share_of_atoms": 0.667, "formation_energy_eV_per_atom": -0.263, "structure_is_from": "the Materials Project"}, {"formula": "Sn", "share_of_atoms": 0.333}], "energy_above_that_mixture_meV_per_atom": 90}, "structure": {"cell": {"a": 5.967}, "sites": [["Ni", "4a", 0, 0, 0], ["Sn", "4c", 0.25, 0.25, 0.25], ["Ge", "4d", 0.75, 0.75, 0.75]], "relaxed_in": "r²SCAN", "before_relaxation": {"source": "a calculated one from the Open Quantum Materials Database", "space_group": "F-43m", "cell": {"a": 6.059}, "sites": [["Ni", "4a", 0, 0, 0], ["Sn", "4c", 0.25, 0.25, 0.25], ["Ge", "4d", 0.75, 0.75, 0.75]]}}, "notes_on_the_results": {"notes": ["No lower state came from starting with parallel spins."]}, "run_times": {"relaxation_and_ground_state": ["The learned potential PET-OMat, first guess at the structure, which DFT may not use (3 atoms): 7 s on 4 vCPUs (Intel Xeon).", "r²SCAN single point, 4 runs (3 atoms): from 4 s (9×9×9 k-mesh, light settings) to 7 s (9×9×9 k-mesh, spin-polarised, light settings) on 4 vCPUs (AMD EPYC), summing to 24 s.", "r²SCAN relaxation, 2 runs (3 atoms, 5 steps): 7 s (9×9×9 k-mesh) and 17 s (16×16×16 k-mesh) on 4 vCPUs (AMD EPYC).", "r²SCAN single point with band energies (3 atoms, 1,024 k-points, bands at 145 k-points): 8 s on 4 vCPUs (AMD EPYC).", "r²SCAN single point with density of states (3 atoms, 14×14×14 k-mesh): 12 s on 4 vCPUs (AMD EPYC).", "r²SCAN+SOC single point with density of states (3 atoms, 14×14×14 k-mesh): 9 s on 16 vCPUs (AMD EPYC).", "Together these used 7.4 vCPU-minutes."]}}